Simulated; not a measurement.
{"material": "IrGe on AlGaN₂(10-10)", "family": "contacts to nitride semiconductors", "design": {"semiconductor": "AlGaN2", "face": "(10-10)", "contact": "IrGe"}, "name": "IrGe on AlGaN₂(10-10)", "semiconductor": "AlGaN2", "semiconductor_face": "(10-10)", "contact": "IrGe", "contact_structure": "MnP type", "contact_space_group": "Pnma", "spin": "none, so any magnetic order is left out", "terminating_element": null, "segregated_element": null, "method": "Periodic cells of alternating semiconductor and contact, each with two interfaces and its own orientation of the contact, which takes the strain. The learned potential PET-MAD chose each cell's endings and arrangement. Our DFT code then relaxed all but the semiconductor's middle in r²SCAN (PAW, 480 eV). A barrier joins r²SCAN's Fermi level to the bulk's HSE06 band edges through the electrostatic potential in that middle, with spin–orbit coupling in the valence edge. It is the named face's, and the interface energy is the mean of that face's and the opposite one's. The interface energy is against the bulk semiconductor and the strained contact, whose strain energy is the learned potential's, at the chemical potentials given, which are in the middle of any range that is left free, and against the pure element for any added atoms. That with no reservoir has each cell at the potentials that favour it least, of those that the two crystals allow with the difference between the two mixed elements held as given. A relaxation has settled once its forces are under 0.12 eV/Å and the next step promises under 0.03 eV, or once they are under 0.35 eV/Å and two steps have gained under 0.03 eV.", "check_against_measurements": {"summary": "This method failed its comparison with measurements on such contacts. Against published electron barriers of 13 contacts on GaN and AlN, it was 1.16 eV off (root mean square), though studies of n-type and p-type layers differ by more than that among themselves. Within one study, the difference between two contacts was 1.00 eV off, which is worse than the 0.42 eV of predicting none. AlGaN₂, BN, most compounds and interface energies are unchecked. That comparison came before the search was made to favour stoichiometric faces, and a rerun of most of its cases was still worse than predicting none. The calculated gaps of GaN and AlN are 3.15 and 5.61 eV, against a measured 3.43 (Liu et al., MRS Proceedings) and 6.02 (Physical Review B 82, 075208, 2010). So these values are this method's, and aren't known to be a real contact's.", "properties": {}}, "notes": ["this face is nonpolar, but the ordered crystal's two sides differ, so the barrier is one side's, and is rough, as the potential's slope in the semiconductor's middle is followed in a straight line to the face", "every interface is clean and at 0 K; the search lets the outer 3 to 4 Å of each crystal mix, which for a reactive metal can take up most or all of the contact, as that may be only 11 Å thick", "the search is short and can miss the lowest arrangement, and the barriers have no image lowering or band bending", "the k-mesh is shifted to leave out the zone's centre, so states at a band's very edge aren't sampled; a negative barrier means that the Fermi level lies in the band, and its size is rough", "VASP supplied the band edges' small steps from the k-mesh to the true extrema, and the spin–orbit shift", "the two mixed elements' chemical potentials differ as the energies of formation of AlN and GaN do, or as nearly as the contact allows", "in choosing the cells, any more or less N than a stoichiometric face has was priced at whichever end of the semiconductor's range of chemical potentials favours it least", "AlGaN₂ is an ordered crystal, which stands for the alloy with equal parts"], "electron_barrier_eV": 1.46, "hole_barrier_eV": 2.73, "hse06_band_gap_eV": 4.18, "interface_energy_J_per_m2": 1.69, "interface_energy_with_no_reservoir_J_per_m2": 1.95, "values_are": "means over the cells", "cells_without_a_result": 0, "barrier_standard_error_eV": 0.19, "barrier_standard_error_is": "from the 0.27 eV by which such a contact's cells usually scatter", "chemical_potentials_against_the_elements_eV": {"Al": -2.6, "Ga": -0.65, "N": -0.65, "Ir": -0.33, "Ge": -0.33}, "cells": [{"contact_face": "(100)", "contact_strains_percent": [0.1, -5.0], "area_angstrom2": 64.1, "formula": "Al36Ga36Ge36Ir30N72", "electron_barrier_eV": 1.41, "hole_barrier_eV": 2.77, "interface_energy_J_per_m2": 1.71, "rough_electron_barrier_at_the_opposite_face_eV": 1.22, "k_mesh": [4, 4, 1], "largest_force_eV_per_angstrom": 0.1, "relaxation_settled": true, "thickest_mixed_layer_angstrom": 0.0, "contact_atoms": 66, "contact_atoms_over_3.6_angstrom_from_the_semiconductors": 50, "structure_from_the_learned_potential": {"lattice_angstrom": [[6.291, 0.0, 0.0], [0.0, 10.195, 0.0], [-0.558, -4.61, 41.079]], "species": ["Ge", "Ge", "Ge", "Ir", "Ir", "Ir", "Ir", "Ir", "Ge", "Ge", "Ir", "Ge", "Ge", "Ge", "Ge", "N", "N", "N", "N", "Al", "Al", "Al", "Al", "Ga", "Ga", "N", "Ga", "Ga", "N", "N", "N", "N", "N", "N", "N", "Al", "Al", "Al", "Al", "N", "N", "N", "N", "Ga", "Ga", "Ga", "Ga", "Al", "N", "Al", "N", "Al", "N", "Al", "N", "Ga", "N", "Ga", "N", "Ga", "N", "Ga", "N", "Al", "N", "Al", "N", "Al", "N", "Al", "N", "Ga", "N", "Ga", "N", "Ga", "N", "Ga", "N", "Al", "N", "Al", "N", "Al", "N", "Al", "N", "Ga", "N", "Ga", "N", "Ga", "N", "Ga", "N", "Al", "N", "Al", "N", "Al", "N", "Al", "N", "Ga", "N", "Ga", "N", "Ga", "N", "Ga", "N", "Al", "N", "Al", "N", "Al", "N", "Al", "N", "Ga", "N", "Ga", "N", "Ga", "N", "Ga", "N", "Al", "Al", "Al", "Al", "N", "N", "N", "N", "Ga", "Ga", "N", "N", "N", "N", "Ga", "Ga", "N", "Al", "Al", "Al", "N", "Al", "N", "N", "Ga", "N", "N", "N", "Ga", "Ga", "N", "Ga", "Ge", "Ge", "Ge", "Ge", "Ge", "Ge", "Ir", "Ir", "Ir", "Ir", "Ir", "Ir", "Ge", "Ge", "Ge", "Ge", "Ge", "Ge", "Ir", "Ir", "Ir", "Ir", "Ir", "Ir", "Ge", "Ge", "Ge", "Ge", "Ge", "Ge", "Ir", "Ir", "Ir", "Ir", "Ir", "Ir", "Ge", "Ge", "Ge", "Ge", "Ge", "Ge", "Ir", "Ir", "Ir", "Ir", "Ir", "Ir", "Ge", "Ge", "Ge"], "cartesian_positions_angstrom": [[2.111, 5.489, -16.089], [2.043, 2.109, -15.934], [1.999, 8.934, -15.889], [0.482, 7.097, -15.172], [0.515, 3.886, -15.089], [4.333, 9.028, -14.854], [4.362, 2.024, -14.819], [0.47, 0.439, -14.177], [5.868, 5.541, -13.57], [2.872, 0.448, -13.647], [2.163, 5.559, -13.552], [3.217, 3.485, -13.353], [3.262, 7.589, -13.256], [6.177, 8.46, -13.327], [6.183, 2.546, -13.202], [3.157, 8.279, -11.415], [3.171, 3.222, -11.393], [-0.012, 8.354, -11.429], [6.279, 3.159, -11.396], [-0.003, 5.074, -11.232], [3.084, 5.138, -11.262], [3.172, 10.176, -11.281], [0.069, 10.271, -11.389], [1.565, 7.635, -10.492], [4.727, 7.628, -10.461], [4.693, 5.677, -10.399], [1.607, 2.537, -10.472], [4.698, 2.524, -10.446], [4.77, 0.578, -10.474], [1.598, 0.587, -10.426], [1.529, 5.687, -10.34], [1.566, 8.308, -8.678], [4.723, 8.306, -8.664], [1.574, 3.203, -8.66], [4.717, 3.204, -8.651], [4.704, 5.1, -8.576], [4.741, 10.195, -8.617], [1.561, 5.097, -8.546], [1.576, 10.197, -8.601], [0.006, 0.58, -7.72], [3.139, 5.681, -7.696], [6.275, 5.677, -7.694], [3.159, 0.576, -7.733], [0.003, 7.642, -7.721], [3.141, 7.648, -7.73], [6.293, 2.542, -7.72], [3.145, 2.54, -7.716], [3.149, 0.008, -5.893], [3.145, 8.31, -5.923], [3.146, 5.106, -5.878], [3.145, 3.211, -5.916], [0.001, 0.008, -5.888], [0.0, 8.311, -5.918], [-0.003, 5.104, -5.877], [0.0, 3.21, -5.917], [1.573, 7.647, -4.994], [1.573, 5.681, -4.994], [1.573, 2.55, -4.994], [1.573, 0.584, -4.994], [4.718, 7.647, -4.994], [4.718, 5.681, -4.994], [4.718, 2.55, -4.994], [4.718, 0.584, -4.994], [4.718, 0.012, -3.178], [4.718, 8.314, -3.178], [4.718, 5.109, -3.178], [4.718, 3.217, -3.178], [1.573, 0.012, -3.178], [1.573, 8.314, -3.178], [1.573, 5.109, -3.178], [1.573, 3.217, -3.178], [3.145, 7.647, -2.27], [3.145, 5.681, -2.27], [3.145, 2.55, -2.27], [3.145, 0.584, -2.27], [0.0, 7.647, -2.27], [0.0, 5.681, -2.27], [0.0, 2.55, -2.27], [0.0, 0.584, -2.27], [0.0, 0.012, -0.454], [0.0, 8.314, -0.454], [0.0, 5.109, -0.454], [0.0, 3.217, -0.454], [3.145, 0.012, -0.454], [3.145, 8.314, -0.454], [3.145, 5.109, -0.454], [3.145, 3.217, -0.454], [4.718, 7.647, 0.454], [4.718, 5.681, 0.454], [4.718, 2.55, 0.454], [4.718, 0.584, 0.454], [1.573, 7.647, 0.454], [1.573, 5.681, 0.454], [1.573, 2.55, 0.454], [1.573, 0.584, 0.454], [1.573, 0.012, 2.27], [1.573, 8.314, 2.27], [1.573, 5.109, 2.27], [1.573, 3.217, 2.27], [4.718, 0.012, 2.27], [4.718, 8.314, 2.27], [4.718, 5.109, 2.27], [4.718, 3.217, 2.27], [0.0, 7.647, 3.178], [0.0, 5.681, 3.178], [0.0, 2.55, 3.178], [0.0, 0.584, 3.178], [3.145, 7.647, 3.178], [3.145, 5.681, 3.178], [3.145, 2.55, 3.178], [3.145, 0.584, 3.178], [3.145, 0.012, 4.994], [3.145, 8.314, 4.994], [3.145, 5.109, 4.994], [3.145, 3.217, 4.994], [0.0, 0.012, 4.994], [0.0, 8.314, 4.994], [0.0, 5.109, 4.994], [0.0, 3.217, 4.994], [1.573, 7.645, 5.874], [1.572, 5.682, 5.907], [1.573, 2.554, 5.898], [1.574, 0.593, 5.9], [4.719, 7.652, 5.89], [4.718, 5.685, 5.911], [4.716, 2.552, 5.905], [4.718, 0.586, 5.918], [1.579, 10.214, 7.699], [1.573, 5.101, 7.707], [4.721, 5.101, 7.71], [4.722, 10.216, 7.731], [1.576, 8.317, 7.685], [4.721, 8.316, 7.721], [1.566, 3.216, 7.733], [4.703, 3.21, 7.746], [3.132, 7.64, 8.571], [0.019, 7.642, 8.575], [0.024, 0.594, 8.633], [3.146, 5.673, 8.629], [3.133, 0.596, 8.641], [0.006, 5.679, 8.634], [6.287, 2.552, 8.633], [3.123, 2.552, 8.653], [3.085, 8.33, 10.379], [3.154, 5.078, 10.415], [3.108, 10.223, 10.443], [0.073, 10.216, 10.432], [0.069, 8.321, 10.392], [0.003, 5.09, 10.426], [6.24, 3.213, 10.467], [3.1, 3.2, 10.524], [4.713, 7.81, 11.198], [4.746, 0.502, 11.256], [4.72, 5.812, 11.255], [1.598, 5.633, 11.33], [4.685, 2.479, 11.38], [1.587, 7.647, 11.37], [1.59, 0.623, 11.45], [1.484, 2.623, 11.522], [4.775, 9.608, 12.936], [4.693, 5.951, 13.115], [1.668, 5.077, 13.182], [1.603, 0.736, 13.503], [4.803, 2.619, 13.767], [1.505, 7.819, 13.765], [0.904, 3.05, 14.077], [3.818, 7.678, 14.792], [0.059, 9.463, 14.774], [3.833, 0.567, 14.777], [0.052, 6.007, 14.793], [3.664, 4.604, 14.73], [2.604, 2.528, 15.772], [2.27, 9.339, 15.942], [2.292, 6.135, 16.008], [5.492, 4.292, 16.469], [5.503, 7.733, 16.625], [5.533, 0.913, 16.535], [0.587, 5.973, 17.678], [0.607, 9.427, 17.695], [0.652, 2.641, 17.386], [3.184, 4.231, 17.567], [3.166, 7.782, 17.707], [3.168, 0.914, 17.644], [4.558, 5.979, 18.638], [4.61, 9.454, 18.761], [4.66, 2.593, 18.655], [1.508, 4.278, 19.352], [1.399, 7.684, 19.45], [1.486, 0.968, 19.422], [0.014, 5.918, 20.476], [0.071, 9.455, 20.478], [0.067, 2.666, 20.396], [3.79, 4.327, 20.442], [3.761, 7.628, 20.474], [3.816, 0.98, 20.501], [2.288, 5.98, 21.506], [2.407, 9.378, 21.482], [2.379, 2.67, 21.557], [5.445, 4.364, 22.277], [5.494, 7.639, 22.211], [5.574, 0.92, 22.306], [0.708, 6.007, 23.454], [0.651, 9.28, 23.243], [0.629, 2.73, 23.228], [3.181, 4.508, 23.347], [3.207, 7.572, 23.327], [3.178, 0.852, 23.287], [4.788, 6.031, 24.528], [4.533, 9.359, 24.335], [4.416, 2.638, 24.323]]}, "structure_relaxed_in_r2scan": {"lattice_angstrom": [[6.291, 0.0, 0.0], [0.0, 10.195, 0.0], [-0.607, -4.355, 41.133]], "species": ["Ge", "Ge", "Ge", "Ir", "Ir", "Ir", "Ir", "Ir", "Ge", "Ge", "Ir", "Ge", "Ge", "Ge", "Ge", "N", "N", "N", "N", "Al", "Al", "Al", "Al", "Ga", "Ga", "N", "Ga", "Ga", "N", "N", "N", "N", "N", "N", "N", "Al", "Al", "Al", "Al", "N", "N", "N", "N", "Ga", "Ga", "Ga", "Ga", "Al", "N", "Al", "N", "Al", "N", "Al", "N", "Ga", "N", "Ga", "N", "Ga", "N", "Ga", "N", "Al", "N", "Al", "N", "Al", "N", "Al", "N", "Ga", "N", "Ga", "N", "Ga", "N", "Ga", "N", "Al", "N", "Al", "N", "Al", "N", "Al", "N", "Ga", "N", "Ga", "N", "Ga", "N", "Ga", "N", "Al", "N", "Al", "N", "Al", "N", "Al", "N", "Ga", "N", "Ga", "N", "Ga", "N", "Ga", "N", "Al", "N", "Al", "N", "Al", "N", "Al", "N", "Ga", "N", "Ga", "N", "Ga", "N", "Ga", "N", "Al", "Al", "Al", "Al", "N", "N", "N", "N", "Ga", "Ga", "N", "N", "N", "N", "Ga", "Ga", "N", "Al", "Al", "Al", "N", "Al", "N", "N", "Ga", "N", "N", "N", "Ga", "Ga", "N", "Ga", "Ge", "Ge", "Ge", "Ge", "Ge", "Ge", "Ir", "Ir", "Ir", "Ir", "Ir", "Ir", "Ge", "Ge", "Ge", "Ge", "Ge", "Ge", "Ir", "Ir", "Ir", "Ir", "Ir", "Ir", "Ge", "Ge", "Ge", "Ge", "Ge", "Ge", "Ir", "Ir", "Ir", "Ir", "Ir", "Ir", "Ge", "Ge", "Ge", "Ge", "Ge", "Ge", "Ir", "Ir", "Ir", "Ir", "Ir", "Ir", "Ge", "Ge", "Ge"], "cartesian_positions_angstrom": [[2.157, 5.522, -16.254], [2.149, 2.069, -15.9], [2.152, 8.934, -15.924], [0.621, 7.13, -15.165], [0.686, 3.882, -15.055], [4.41, 8.997, -14.873], [4.443, 2.073, -14.842], [0.602, 0.464, -14.133], [6.089, 5.562, -13.579], [3.014, 0.467, -13.633], [2.36, 5.612, -13.638], [3.201, 3.476, -13.401], [3.296, 7.669, -13.244], [6.278, 8.497, -13.346], [6.229, 2.551, -13.213], [3.153, 8.315, -11.379], [3.148, 3.241, -11.387], [-0.007, 8.372, -11.418], [6.273, 3.177, -11.384], [-0.039, 5.093, -11.226], [3.07, 5.161, -11.321], [3.198, 10.213, -11.284], [0.098, 10.295, -11.407], [1.562, 7.647, -10.503], [4.73, 7.649, -10.475], [4.668, 5.698, -10.383], [1.602, 2.554, -10.48], [4.684, 2.541, -10.47], [4.798, 0.598, -10.446], [1.615, 0.607, -10.403], [1.515, 5.704, -10.347], [1.567, 8.312, -8.664], [4.726, 8.314, -8.654], [1.572, 3.213, -8.645], [4.715, 3.21, -8.642], [4.693, 5.108, -8.592], [4.752, 10.207, -8.629], [1.558, 5.109, -8.572], [1.581, 10.205, -8.613], [0.014, 0.588, -7.705], [3.133, 5.689, -7.689], [6.27, 5.682, -7.691], [3.166, 0.582, -7.723], [0.003, 7.644, -7.729], [3.142, 7.652, -7.74], [6.291, 2.548, -7.73], [3.144, 2.545, -7.726], [3.149, 0.01, -5.904], [3.145, 8.31, -5.915], [3.144, 5.108, -5.889], [3.145, 3.212, -5.907], [0.001, 0.009, -5.897], [0.0, 8.31, -5.909], [-0.004, 5.106, -5.89], [-0.0, 3.211, -5.908], [1.573, 7.647, -4.994], [1.573, 5.681, -4.994], [1.573, 2.55, -4.994], [1.573, 0.584, -4.994], [4.718, 7.647, -4.994], [4.718, 5.681, -4.994], [4.718, 2.55, -4.994], [4.718, 0.584, -4.994], [4.718, 0.012, -3.178], [4.718, 8.314, -3.178], [4.718, 5.109, -3.178], [4.718, 3.217, -3.178], [1.573, 0.012, -3.178], [1.573, 8.314, -3.178], [1.573, 5.109, -3.178], [1.573, 3.217, -3.178], [3.145, 7.647, -2.27], [3.145, 5.681, -2.27], [3.145, 2.55, -2.27], [3.145, 0.584, -2.27], [0.0, 7.647, -2.27], [0.0, 5.681, -2.27], [0.0, 2.55, -2.27], [0.0, 0.584, -2.27], [0.0, 0.012, -0.454], [0.0, 8.314, -0.454], [0.0, 5.109, -0.454], [0.0, 3.217, -0.454], [3.145, 0.012, -0.454], [3.145, 8.314, -0.454], [3.145, 5.109, -0.454], [3.145, 3.217, -0.454], [4.718, 7.647, 0.454], [4.718, 5.681, 0.454], [4.718, 2.55, 0.454], [4.718, 0.584, 0.454], [1.573, 7.647, 0.454], [1.573, 5.681, 0.454], [1.573, 2.55, 0.454], [1.573, 0.584, 0.454], [1.573, 0.012, 2.27], [1.573, 8.314, 2.27], [1.573, 5.109, 2.27], [1.573, 3.217, 2.27], [4.718, 0.012, 2.27], [4.718, 8.314, 2.27], [4.718, 5.109, 2.27], [4.718, 3.217, 2.27], [0.0, 7.647, 3.178], [0.0, 5.681, 3.178], [0.0, 2.55, 3.178], [0.0, 0.584, 3.178], [3.145, 7.647, 3.178], [3.145, 5.681, 3.178], [3.145, 2.55, 3.178], [3.145, 0.584, 3.178], [3.145, 0.012, 4.994], [3.145, 8.314, 4.994], [3.145, 5.109, 4.994], [3.145, 3.217, 4.994], [0.0, 0.012, 4.994], [0.0, 8.314, 4.994], [0.0, 5.109, 4.994], [0.0, 3.217, 4.994], [1.569, 7.647, 5.905], [1.574, 5.686, 5.902], [1.575, 2.552, 5.898], [1.573, 0.588, 5.893], [4.718, 7.647, 5.902], [4.719, 5.684, 5.902], [4.717, 2.552, 5.903], [4.72, 0.589, 5.896], [1.575, 10.206, 7.704], [1.574, 5.113, 7.721], [4.727, 5.108, 7.719], [4.724, 10.21, 7.71], [1.556, 8.312, 7.722], [4.707, 8.316, 7.714], [1.581, 3.221, 7.702], [4.72, 3.214, 7.717], [3.136, 7.644, 8.621], [-0.024, 7.653, 8.644], [0.012, 0.588, 8.615], [3.154, 5.685, 8.623], [3.149, 0.598, 8.598], [0.005, 5.696, 8.636], [6.305, 2.554, 8.616], [3.141, 2.561, 8.634], [3.084, 8.322, 10.416], [3.175, 5.109, 10.438], [3.134, 10.201, 10.39], [0.038, 10.199, 10.425], [-0.06, 8.32, 10.469], [0.007, 5.114, 10.449], [6.304, 3.235, 10.4], [3.146, 3.227, 10.454], [4.618, 7.778, 11.449], [4.73, 0.553, 11.25], [4.732, 5.767, 11.312], [1.609, 5.657, 11.34], [4.731, 2.581, 11.355], [1.523, 7.667, 11.378], [1.612, 0.634, 11.3], [1.551, 2.652, 11.428], [4.708, 10.131, 13.068], [4.676, 5.874, 13.234], [1.636, 5.07, 13.214], [1.73, 0.679, 13.244], [5.212, 2.891, 13.632], [1.544, 8.018, 13.713], [1.308, 2.88, 13.947], [4.033, 8.05, 14.099], [0.152, 9.822, 14.73], [3.775, 1.262, 14.852], [0.212, 6.221, 14.787], [3.784, 4.418, 14.9], [2.46, 2.833, 16.235], [2.414, 9.654, 15.848], [2.482, 6.299, 15.852], [5.626, 4.561, 16.626], [5.497, 8.021, 16.323], [5.508, 1.139, 16.621], [0.702, 6.467, 17.611], [0.669, 9.575, 17.637], [0.587, 2.776, 17.673], [3.207, 4.682, 17.69], [3.239, 8.012, 17.46], [3.192, 0.994, 17.73], [4.731, 6.343, 18.624], [4.718, 9.599, 18.765], [4.528, 2.862, 18.77], [1.428, 4.644, 19.397], [1.632, 7.979, 19.374], [1.48, 1.098, 19.533], [0.074, 6.407, 20.501], [0.1, 9.501, 20.547], [0.087, 2.886, 20.465], [3.831, 4.766, 20.452], [3.852, 7.856, 20.467], [3.844, 1.123, 20.561], [2.281, 6.294, 21.572], [2.458, 9.569, 21.583], [2.489, 2.968, 21.51], [5.527, 4.648, 22.222], [5.495, 7.897, 22.349], [5.715, 1.161, 22.326], [0.737, 6.242, 23.537], [0.75, 9.479, 23.341], [0.765, 3.067, 23.264], [3.266, 4.805, 23.335], [3.249, 7.773, 23.374], [3.323, 1.136, 23.32], [4.83, 6.265, 24.635], [4.581, 9.628, 24.434], [4.522, 2.929, 24.351]]}}, {"contact_face": "(100)", "contact_strains_percent": [1.3, -6.0], "area_angstrom2": 64.1, "formula": "Al36Ga36Ge36Ir30N72", "electron_barrier_eV": 1.5, "hole_barrier_eV": 2.68, "interface_energy_J_per_m2": 1.67, "rough_electron_barrier_at_the_opposite_face_eV": 1.16, "k_mesh": [4, 4, 1], "largest_force_eV_per_angstrom": 0.061, "relaxation_settled": true, "thickest_mixed_layer_angstrom": 0.0, "contact_atoms": 66, "contact_atoms_over_3.6_angstrom_from_the_semiconductors": 50, "structure_from_the_learned_potential": {"lattice_angstrom": [[3.145, 5.098, 0.0], [-9.436, 5.098, 0.0], [-4.061, 2.475, 40.947]], "species": ["Ge", "Ge", "Ge", "Ir", "Ir", "Ir", "Ir", "Ir", "Ir", "Ge", "Ge", "Ge", "Ge", "Ge", "Ge", "N", "Al", "N", "N", "Al", "N", "Al", "Al", "N", "Ga", "N", "Ga", "N", "Ga", "Ga", "N", "N", "N", "Al", "N", "N", "Al", "Al", "Al", "N", "N", "N", "N", "Ga", "Ga", "Ga", "Ga", "Al", "N", "Al", "N", "Al", "N", "Al", "N", "Ga", "N", "Ga", "N", "Ga", "N", "Ga", "N", "Al", "N", "Al", "N", "Al", "N", "Al", "N", "Ga", "N", "Ga", "N", "Ga", "N", "Ga", "N", "Al", "N", "Al", "N", "Al", "N", "Al", "N", "Ga", "N", "Ga", "N", "Ga", "N", "Ga", "N", "Al", "N", "Al", "N", "Al", "N", "Al", "N", "Ga", "N", "Ga", "N", "Ga", "N", "Ga", "N", "Al", "N", "Al", "N", "Al", "N", "Al", "N", "Ga", "N", "Ga", "N", "Ga", "N", "Ga", "N", "Al", "Al", "Al", "Al", "N", "N", "N", "N", "Ga", "N", "N", "Ga", "N", "Ga", "Ga", "N", "Al", "N", "Al", "Al", "N", "Al", "N", "N", "N", "N", "Ga", "N", "Ga", "Ga", "N", "Ga", "Ge", "Ge", "Ge", "Ge", "Ge", "Ge", "Ir", "Ir", "Ir", "Ir", "Ir", "Ir", "Ge", "Ge", "Ge", "Ge", "Ge", "Ge", "Ir", "Ir", "Ir", "Ir", "Ir", "Ir", "Ge", "Ge", "Ge", "Ge", "Ge", "Ge", "Ir", "Ir", "Ir", "Ir", "Ir", "Ir", "Ge", "Ge", "Ge", "Ge", "Ge", "Ge", "Ir", "Ir", "Ir", "Ir", "Ir", "Ir", "Ge", "Ge", "Ge"], "cartesian_positions_angstrom": [[-0.716, 0.415, -16.085], [-7.179, 3.863, -15.959], [-0.826, 7.216, -15.774], [-5.266, 7.036, -14.906], [1.293, 3.585, -14.838], [-1.623, 2.387, -14.788], [-5.062, 4.138, -14.724], [-2.395, 5.433, -14.278], [-9.194, 5.532, -13.802], [0.074, 5.508, -13.752], [-6.777, 5.557, -13.601], [-3.169, 7.561, -13.437], [-6.29, 8.346, -13.23], [-3.2, 3.392, -13.298], [0.036, 2.64, -13.04], [-3.188, 8.182, -11.488], [-3.075, 5.187, -11.383], [-6.327, 8.309, -11.334], [-3.156, 3.267, -11.4], [-9.403, 5.141, -11.31], [-0.003, 3.231, -11.282], [0.036, 5.134, -11.276], [-6.307, 5.004, -11.277], [-4.702, 5.642, -10.498], [-4.74, 7.594, -10.476], [1.601, 5.707, -10.413], [-1.583, 7.655, -10.494], [-1.548, 5.705, -10.435], [-1.607, 2.554, -10.43], [-7.85, 7.599, -10.394], [-7.845, 5.651, -10.369], [-4.722, 8.276, -8.667], [-4.726, 3.206, -8.681], [-4.708, 5.095, -8.623], [1.574, 3.214, -8.622], [-1.585, 3.222, -8.641], [1.583, 5.106, -8.584], [-1.571, 5.113, -8.6], [-7.864, 5.073, -8.568], [-6.278, 5.664, -7.722], [0.001, 5.685, -7.719], [-3.147, 5.677, -7.73], [0.003, 0.581, -7.702], [-3.145, 7.638, -7.727], [-3.156, 2.551, -7.718], [-0.006, 2.547, -7.708], [-6.289, 7.628, -7.708], [-3.146, 5.108, -5.89], [-3.149, 3.214, -5.918], [0.0, 5.108, -5.886], [-0.002, 3.216, -5.912], [-6.286, 5.102, -5.887], [-3.146, 8.306, -5.923], [0.0, 0.006, -5.879], [-6.289, 8.308, -5.914], [-4.718, 2.55, -4.994], [-1.573, 5.681, -4.994], [-1.573, 2.55, -4.994], [1.573, 5.681, -4.994], [-4.718, 7.647, -4.994], [-4.718, 5.681, -4.994], [1.573, 2.55, -4.994], [-7.864, 5.681, -4.994], [-1.573, 5.109, -3.178], [-1.573, 3.217, -3.178], [1.573, 5.109, -3.178], [1.573, 3.217, -3.178], [-4.718, 5.109, -3.178], [-4.718, 3.217, -3.178], [-7.864, 5.109, -3.178], [-4.718, 8.314, -3.178], [-3.145, 2.55, -2.27], [0.0, 5.681, -2.27], [0.0, 2.55, -2.27], [0.0, 0.584, -2.27], [-3.145, 7.647, -2.27], [-3.145, 5.681, -2.27], [-6.291, 7.647, -2.27], [-6.291, 5.681, -2.27], [0.0, 5.109, -0.454], [0.0, 3.217, -0.454], [0.0, 0.012, -0.454], [-6.291, 8.314, -0.454], [-3.145, 5.109, -0.454], [-3.145, 3.217, -0.454], [-6.291, 5.109, -0.454], [-3.145, 8.314, -0.454], [-1.573, 2.55, 0.454], [1.573, 5.681, 0.454], [1.573, 2.55, 0.454], [-7.864, 5.681, 0.454], [-4.718, 2.55, 0.454], [-1.573, 5.681, 0.454], [-4.718, 7.647, 0.454], [-4.718, 5.681, 0.454], [1.573, 5.109, 2.27], [1.573, 3.217, 2.27], [-7.864, 5.109, 2.27], [-4.718, 8.314, 2.27], [-1.573, 5.109, 2.27], [-1.573, 3.217, 2.27], [-4.718, 5.109, 2.27], [-4.718, 3.217, 2.27], [0.0, 2.55, 3.178], [0.0, 0.584, 3.178], [-6.291, 7.647, 3.178], [-6.291, 5.681, 3.178], [-3.145, 2.55, 3.178], [0.0, 5.681, 3.178], [-3.145, 7.647, 3.178], [-3.145, 5.681, 3.178], [0.0, 0.012, 4.994], [-6.291, 8.314, 4.994], [-6.291, 5.109, 4.994], [-3.145, 8.314, 4.994], [0.0, 5.109, 4.994], [0.0, 3.217, 4.994], [-3.145, 5.109, 4.994], [-3.145, 3.217, 4.994], [1.567, 2.554, 5.891], [-7.867, 5.688, 5.904], [-4.716, 7.648, 5.882], [-4.716, 5.684, 5.9], [-1.572, 2.554, 5.898], [1.571, 5.687, 5.914], [-4.716, 2.549, 5.891], [-1.568, 5.682, 5.915], [-4.708, 5.099, 7.692], [-7.872, 5.114, 7.701], [-1.557, 5.106, 7.719], [1.573, 5.114, 7.718], [-4.714, 8.317, 7.708], [1.551, 3.222, 7.724], [-4.711, 3.206, 7.728], [-1.58, 3.216, 7.738], [-6.294, 7.649, 8.568], [-6.287, 5.685, 8.591], [-3.134, 5.674, 8.619], [-3.147, 7.634, 8.599], [-0.006, 0.607, 8.641], [-3.146, 2.536, 8.632], [-0.017, 2.566, 8.641], [0.014, 5.67, 8.677], [-6.275, 5.071, 10.354], [-6.324, 8.346, 10.363], [-3.128, 5.072, 10.394], [3.114, 5.129, 10.435], [-3.151, 8.293, 10.432], [0.052, 5.109, 10.494], [-3.18, 3.194, 10.473], [-0.033, 3.221, 10.517], [-4.709, 5.705, 11.198], [-7.834, 5.654, 11.266], [-7.856, 7.659, 11.306], [-1.556, 5.62, 11.351], [-4.77, 7.761, 11.328], [-1.612, 7.642, 11.413], [1.607, 5.749, 11.451], [-1.638, 2.613, 11.459], [-4.701, 5.732, 13.051], [-7.862, 5.112, 13.088], [-1.52, 4.925, 13.154], [1.626, 5.927, 13.506], [-7.377, 7.956, 13.604], [-4.786, 2.916, 13.803], [-4.966, 7.99, 13.824], [-2.337, 2.975, 14.369], [0.327, 4.223, 14.684], [-6.042, 4.838, 14.786], [-3.022, 5.987, 14.757], [0.617, 1.269, 14.866], [-0.682, 6.27, 15.699], [2.475, 4.494, 15.94], [-3.954, 7.95, 16.065], [-0.722, 2.857, 16.472], [-3.906, 4.579, 16.58], [-7.02, 6.384, 16.624], [0.502, 4.806, 17.584], [-2.557, 6.504, 17.582], [-5.828, 8.263, 17.667], [-2.924, 2.587, 17.466], [-6.094, 4.366, 17.665], [0.169, 0.939, 17.698], [-1.7, 4.495, 18.617], [-4.8, 6.274, 18.677], [1.415, 2.847, 18.726], [-1.704, 1.138, 19.394], [-4.841, 2.843, 19.371], [-7.969, 4.557, 19.459], [0.188, 4.331, 20.418], [-2.967, 6.024, 20.428], [-6.092, 7.728, 20.515], [-2.643, 3.119, 20.391], [-5.755, 4.822, 20.478], [0.511, 1.419, 20.509], [-0.756, 6.293, 21.46], [-3.884, 8.005, 21.526], [2.406, 4.613, 21.519], [-0.725, 2.903, 22.2], [-3.925, 4.578, 22.236], [-7.033, 6.351, 22.291], [0.543, 4.788, 23.23], [-2.64, 6.488, 23.237], [-5.796, 8.269, 23.426], [-2.916, 2.584, 23.256], [-6.168, 4.345, 23.322], [0.2, 0.95, 23.336], [-1.715, 4.476, 24.297], [-4.828, 6.276, 24.33], [1.468, 2.866, 24.466]]}, "structure_relaxed_in_r2scan": {"lattice_angstrom": [[3.145, 5.098, 0.0], [-9.436, 5.098, 0.0], [-3.996, 2.456, 40.901]], "species": ["Ge", "Ge", "Ge", "Ir", "Ir", "Ir", "Ir", "Ir", "Ir", "Ge", "Ge", "Ge", "Ge", "Ge", "Ge", "N", "Al", "N", "N", "Al", "N", "Al", "Al", "N", "Ga", "N", "Ga", "N", "Ga", "Ga", "N", "N", "N", "Al", "N", "N", "Al", "Al", "Al", "N", "N", "N", "N", "Ga", "Ga", "Ga", "Ga", "Al", "N", "Al", "N", "Al", "N", "Al", "N", "Ga", "N", "Ga", "N", "Ga", "N", "Ga", "N", "Al", "N", "Al", "N", "Al", "N", "Al", "N", "Ga", "N", "Ga", "N", "Ga", "N", "Ga", "N", "Al", "N", "Al", "N", "Al", "N", "Al", "N", "Ga", "N", "Ga", "N", "Ga", "N", "Ga", "N", "Al", "N", "Al", "N", "Al", "N", "Al", "N", "Ga", "N", "Ga", "N", "Ga", "N", "Ga", "N", "Al", "N", "Al", "N", "Al", "N", "Al", "N", "Ga", "N", "Ga", "N", "Ga", "N", "Ga", "N", "Al", "Al", "Al", "Al", "N", "N", "N", "N", "Ga", "N", "N", "Ga", "N", "Ga", "Ga", "N", "Al", "N", "Al", "Al", "N", "Al", "N", "N", "N", "N", "Ga", "N", "Ga", "Ga", "N", "Ga", "Ge", "Ge", "Ge", "Ge", "Ge", "Ge", "Ir", "Ir", "Ir", "Ir", "Ir", "Ir", "Ge", "Ge", "Ge", "Ge", "Ge", "Ge", "Ir", "Ir", "Ir", "Ir", "Ir", "Ir", "Ge", "Ge", "Ge", "Ge", "Ge", "Ge", "Ir", "Ir", "Ir", "Ir", "Ir", "Ir", "Ge", "Ge", "Ge", "Ge", "Ge", "Ge", "Ir", "Ir", "Ir", "Ir", "Ir", "Ir", "Ge", "Ge", "Ge"], "cartesian_positions_angstrom": [[-0.794, 0.41, -16.011], [-7.184, 3.926, -15.909], [-0.896, 7.177, -15.829], [-5.164, 7.047, -14.882], [1.147, 3.655, -14.845], [-1.746, 2.32, -14.771], [-5.012, 4.11, -14.773], [-2.527, 5.493, -14.038], [-8.901, 5.581, -13.889], [-0.065, 5.55, -13.701], [-6.524, 5.605, -13.497], [-3.152, 7.662, -13.365], [-6.338, 8.445, -13.351], [-3.221, 3.37, -13.245], [-0.041, 2.627, -13.08], [-3.183, 8.23, -11.417], [-3.064, 5.22, -11.411], [-6.333, 8.367, -11.388], [-3.175, 3.291, -11.336], [-9.368, 5.179, -11.38], [-0.026, 3.22, -11.29], [0.034, 5.134, -11.296], [-6.28, 5.045, -11.225], [-4.674, 5.678, -10.443], [-4.768, 7.626, -10.503], [1.617, 5.709, -10.431], [-1.586, 7.652, -10.47], [-1.539, 5.708, -10.402], [-1.618, 2.555, -10.436], [-7.842, 7.636, -10.443], [-7.846, 5.687, -10.359], [-4.729, 8.298, -8.661], [-4.728, 3.22, -8.646], [-4.695, 5.113, -8.621], [1.575, 3.222, -8.633], [-1.585, 3.221, -8.624], [1.59, 5.115, -8.617], [-1.57, 5.115, -8.607], [-7.87, 5.097, -8.584], [-6.279, 5.676, -7.71], [0.008, 5.685, -7.712], [-3.139, 5.687, -7.704], [0.0, 0.59, -7.693], [-3.153, 7.649, -7.734], [-3.157, 2.55, -7.721], [-0.001, 2.553, -7.724], [-6.291, 7.639, -7.723], [-3.145, 5.108, -5.895], [-3.148, 3.212, -5.904], [0.002, 5.107, -5.898], [-0.0, 3.212, -5.906], [-6.288, 5.104, -5.897], [-3.148, 8.307, -5.911], [-0.002, 0.008, -5.89], [-6.29, 8.307, -5.906], [-4.718, 2.55, -4.994], [-1.573, 5.681, -4.994], [-1.573, 2.55, -4.994], [1.573, 5.681, -4.994], [-4.718, 7.647, -4.994], [-4.718, 5.681, -4.994], [1.573, 2.55, -4.994], [-7.864, 5.681, -4.994], [-1.573, 5.109, -3.178], [-1.573, 3.217, -3.178], [1.573, 5.109, -3.178], [1.573, 3.217, -3.178], [-4.718, 5.109, -3.178], [-4.718, 3.217, -3.178], [-7.864, 5.109, -3.178], [-4.718, 8.314, -3.178], [-3.145, 2.55, -2.27], [0.0, 5.681, -2.27], [0.0, 2.55, -2.27], [0.0, 0.584, -2.27], [-3.145, 7.647, -2.27], [-3.145, 5.681, -2.27], [-6.291, 7.647, -2.27], [-6.291, 5.681, -2.27], [0.0, 5.109, -0.454], [0.0, 3.217, -0.454], [0.0, 0.012, -0.454], [-6.291, 8.314, -0.454], [-3.145, 5.109, -0.454], [-3.145, 3.217, -0.454], [-6.291, 5.109, -0.454], [-3.145, 8.314, -0.454], [-1.573, 2.55, 0.454], [1.573, 5.681, 0.454], [1.573, 2.55, 0.454], [-7.864, 5.681, 0.454], [-4.718, 2.55, 0.454], [-1.573, 5.681, 0.454], [-4.718, 7.647, 0.454], [-4.718, 5.681, 0.454], [1.573, 5.109, 2.27], [1.573, 3.217, 2.27], [-7.864, 5.109, 2.27], [-4.718, 8.314, 2.27], [-1.573, 5.109, 2.27], [-1.573, 3.217, 2.27], [-4.718, 5.109, 2.27], [-4.718, 3.217, 2.27], [0.0, 2.55, 3.178], [0.0, 0.584, 3.178], [-6.291, 7.647, 3.178], [-6.291, 5.681, 3.178], [-3.145, 2.55, 3.178], [0.0, 5.681, 3.178], [-3.145, 7.647, 3.178], [-3.145, 5.681, 3.178], [0.0, 0.012, 4.994], [-6.291, 8.314, 4.994], [-6.291, 5.109, 4.994], [-3.145, 8.314, 4.994], [0.0, 5.109, 4.994], [0.0, 3.217, 4.994], [-3.145, 5.109, 4.994], [-3.145, 3.217, 4.994], [1.567, 2.553, 5.903], [-7.866, 5.688, 5.895], [-4.716, 7.647, 5.893], [-4.716, 5.684, 5.893], [-1.573, 2.553, 5.906], [1.572, 5.686, 5.9], [-4.717, 2.55, 5.906], [-1.569, 5.685, 5.902], [-4.71, 5.102, 7.703], [-7.871, 5.114, 7.71], [-1.56, 5.11, 7.72], [1.572, 5.113, 7.718], [-4.714, 8.316, 7.698], [1.552, 3.217, 7.718], [-4.718, 3.208, 7.724], [-1.583, 3.219, 7.719], [-6.29, 7.648, 8.586], [-6.287, 5.685, 8.589], [-3.136, 5.685, 8.606], [-3.154, 7.645, 8.627], [-0.006, 0.606, 8.622], [-3.145, 2.547, 8.646], [-0.027, 2.566, 8.652], [0.014, 5.683, 8.644], [-6.272, 5.091, 10.385], [-6.318, 8.339, 10.361], [-3.13, 5.093, 10.404], [3.115, 5.124, 10.436], [-3.166, 8.313, 10.442], [0.049, 5.117, 10.476], [-3.181, 3.215, 10.452], [-0.056, 3.231, 10.483], [-4.701, 5.741, 11.214], [-7.842, 5.648, 11.262], [-7.88, 7.662, 11.285], [-1.55, 5.655, 11.31], [-4.78, 7.767, 11.374], [-1.61, 7.67, 11.417], [1.607, 5.766, 11.394], [-1.655, 2.645, 11.509], [-4.682, 5.762, 13.101], [-7.857, 5.108, 13.117], [-1.509, 4.964, 13.129], [1.622, 5.873, 13.445], [-7.503, 7.972, 13.551], [-4.682, 2.946, 13.777], [-5.114, 8.006, 13.876], [-2.222, 2.942, 14.201], [0.305, 4.273, 14.702], [-6.036, 4.806, 14.775], [-2.928, 6.079, 14.735], [0.588, 1.298, 14.863], [-0.616, 6.328, 15.736], [2.47, 4.51, 15.939], [-3.898, 7.965, 16.05], [-0.706, 2.895, 16.504], [-3.882, 4.635, 16.576], [-7.028, 6.373, 16.619], [0.515, 4.844, 17.58], [-2.505, 6.532, 17.547], [-5.779, 8.245, 17.59], [-2.905, 2.629, 17.501], [-6.081, 4.38, 17.654], [0.183, 0.93, 17.671], [-1.681, 4.51, 18.638], [-4.75, 6.269, 18.673], [1.428, 2.859, 18.688], [-1.7, 1.158, 19.394], [-4.792, 2.846, 19.362], [-7.967, 4.561, 19.418], [0.173, 4.344, 20.409], [-2.901, 6.028, 20.399], [-6.082, 7.72, 20.432], [-2.598, 3.155, 20.457], [-5.732, 4.837, 20.454], [0.533, 1.442, 20.484], [-0.696, 6.337, 21.504], [-3.861, 8.019, 21.476], [2.424, 4.616, 21.476], [-0.688, 2.936, 22.23], [-3.892, 4.626, 22.199], [-7.015, 6.334, 22.219], [0.583, 4.849, 23.236], [-2.614, 6.526, 23.212], [-5.742, 8.231, 23.322], [-2.909, 2.651, 23.338], [-6.127, 4.337, 23.297], [0.218, 0.94, 23.295], [-1.646, 4.552, 24.3], [-4.827, 6.237, 24.301], [1.51, 2.859, 24.354]]}}], "notes_on_the_results": {"notes": ["the search could add or remove atoms at the chemical potentials given, as if from a reservoir, and the interface energy includes what that gained; had the two crystals been their only source, with pure elements left over or the alloy's proportions shifted, the same cells would give 1.95 J/m², or less if those elements reacted in turn"]}, "run_times": ["structure search with the learned potential PET-MAD, 2 runs (210 atoms): 746 to 834 s each on 16 vCPUs (Intel Xeon).", "r²SCAN relaxation in our DFT code, 2 runs (210 atoms): 592 to 957 s each on 16 vCPUs (Intel Xeon).", "r²SCAN single point in our DFT code (210 atoms): 2,091 s on 16 vCPUs (Intel Xeon).", "r²SCAN single point in our DFT code (210 atoms): 458 s on 16 vCPUs (Intel Xeon)."]}